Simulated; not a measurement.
{"material": "amorphous Ge₄₀Ga₁₁Se₄₉", "family": "infrared chalcogenide glasses", "design": {"base": "Se", "second": "Ga", "second_percent": 11, "third": "Ge", "third_percent": 40, "fourth": null, "fourth_percent": 0}, "nominal_atomic_percent": {"Ga": 11.0, "Ge": 40.0, "Se": 49.0}, "method": "One cell of this glass, which learned potentials quenched from the melt and DFT then relaxed. One cell's values scatter about the glass's. The melts were cooled under a load, which was chosen to bring six trial glasses near their measured densities. So fast a quench leaves more disorder than a real glass has, and the composition may really crystallise or unmix. VASP then calculated the cells in r²SCAN+rVV10 at one k-point, without spin. A cell counts as relaxed if no force is over 0.15 eV/Å. A learned potential proposes how the ions follow a strain or a field, and directions in which it slides are pinned. That can leave one cell's modulus a fifth too high. The moduli are Voigt's averages, an upper bound. Neighbours are counted within 0.4 Å of the sum of their covalent radii but not across four-membered rings, and their means are over the atoms. The mean bond length averages each kind of bond's median. The formation energy is from the elements' crystals and molecules, whose runs had their own cutoff and k-meshes, with no correction. The electrons' responses are plain r²SCAN's. The spectrum is of independent electrons on a finer mesh, with the empty bands raised by HSE06's shift. Tauc's line is fitted where α is 100,000 to 400,000 per cm. The index is at 1550 nm, from that spectrum alone. The index leaves out the defects' absorption, below the Tauc gap or under 0.25 eV in r²SCAN. A nearly gapless cell's index can be a fifth from the others'.", "check_against_measurements": {"summary": "Against measurements on chalcogenide films and glasses, this method's mean error, and its root-mean-square error in a change, were: density 3% low and 4% (32 cases, and 1 with no value); Young's modulus 14% low and 20% (32 cases); index 7% high and 11% (18 cases); dielectric constant κ 4% high and 24% (8 cases, and 2 with no value); Tauc gap 22% low and 29% (27 cases). Over amorphous materials of all sorts, they were 1% high and 2% for 50 bond lengths, and 1% high and 13% for 53 coordination numbers. Between like materials the Tauc gap did no better than predicting no change. There were too few cases to judge dielectric constant κ. No formation energy or thermal conductivity was compared.", "properties": {"density": {"bar": "met", "least_change_taken_as_resolved": "10%"}, "Young's modulus": {"bar": "missed, with an error in a change of 20%, against a bar of 13% and 44% for predicting no change", "least_change_taken_as_resolved": "22%"}, "refractive index": {"bar": "missed, with an error in a change of 11%, against a bar of 3.5% and 22% for predicting no change", "least_change_taken_as_resolved": "13%"}, "mean bond length": {"bar": "missed, with an error in a change of 2.7% among films, against a bar of 2% and 22% for predicting no change", "least_change_taken_as_resolved": "4%"}, "mean coordination number": {"bar": "missed, with an error in a change of 13% (15% among films), against a bar of 10% and 69% for predicting no change", "least_change_taken_as_resolved": "17%"}}, "failed": {"Tauc gap, between like materials": "an error in a change of 29%, against a bar of 9% and 24% for predicting no change"}}, "atoms_in_the_cell": {"Ga": 10, "Ge": 39, "Se": 48}, "density_g_per_cm3": 4.816, "youngs_modulus_gpa": 34.662, "mean_coordination": 3.155, "mean_bond_length_angstrom": 2.49, "formation_energy_ev_per_atom": -0.21, "static_dielectric_constant": 19.247, "refractive_index": 3.534, "tauc_gap_ev": 0.835, "bulk_modulus_gpa": 24.694, "shear_modulus_gpa": 13.689, "electronic_dielectric_constant": 10.74, "hse06_gap_between_levels_at_gamma_ev": 0.683, "failures": [], "structure_from_the_learned_potential": {"cubic_cell_side_angstrom": 13.57, "positions_angstrom": {"Ga": [[1.662, 12.281, 5.572], [3.096, 9.017, 5.171], [8.068, 4.328, 7.572], [13.554, 11.0, 9.864], [11.52, 9.137, 1.045], [0.64, 2.724, 13.527], [9.109, 0.524, 6.797], [7.351, 5.784, 1.185], [12.146, 13.348, 5.359], [1.738, 4.997, 10.324]], "Ge": [[1.439, 9.155, 1.698], [2.101, 10.655, 8.63], [6.083, 7.652, 7.942], [3.132, 8.163, 11.849], [8.587, 10.919, 13.438], [7.406, 1.198, 12.387], [8.597, 1.209, 0.969], [1.031, 1.978, 6.472], [12.645, 7.5, 10.319], [10.37, 7.669, 2.68], [11.328, 5.354, 2.37], [12.828, 9.722, 4.231], [7.518, 2.067, 3.076], [5.242, 6.296, 6.097], [11.046, 2.041, 11.463], [13.208, 1.871, 10.074], [7.657, 10.705, 6.651], [3.729, 11.532, 13.316], [7.146, 9.156, 0.84], [4.532, 3.351, 7.497], [3.65, 4.951, 0.693], [10.332, 12.504, 10.283], [5.609, 13.062, 12.334], [2.472, 4.434, 4.621], [4.456, 3.043, 12.87], [4.018, 7.961, 0.716], [0.666, 8.458, 11.978], [9.459, 7.195, 8.722], [5.05, 12.885, 5.031], [11.828, 2.645, 4.273], [10.325, 2.743, 0.156], [9.017, 1.061, 10.454], [3.946, 1.323, 1.166], [6.074, 9.582, 9.656], [11.613, 4.479, 9.294], [8.497, 0.148, 4.462], [10.023, 12.714, 0.997], [3.221, 1.764, 11.131], [9.716, 10.063, 10.042]], "Se": [[13.042, 10.879, 2.107], [3.233, 11.2, 4.126], [6.388, 7.32, 13.019], [7.181, 11.551, 4.411], [11.931, 9.345, 8.944], [6.559, 3.373, 11.851], [1.09, 0.862, 11.95], [0.24, 4.608, 12.127], [7.933, 8.354, 6.461], [10.327, 5.238, 7.248], [3.163, 5.408, 6.921], [2.623, 12.793, 7.669], [0.101, 4.135, 5.494], [3.41, 2.202, 5.55], [11.329, 1.552, 6.786], [7.915, 7.761, 2.724], [9.663, 5.136, 0.429], [0.093, 5.998, 8.71], [6.727, 4.468, 5.554], [3.751, 6.23, 10.598], [10.149, 9.284, 12.547], [10.542, 12.649, 3.782], [2.483, 13.056, 1.229], [9.628, 11.726, 7.466], [2.28, 3.084, 1.824], [5.609, 4.506, 2.16], [7.853, 1.919, 8.399], [4.7, 7.577, 4.173], [10.822, 8.699, 4.811], [7.197, 11.374, 11.503], [10.707, 6.239, 10.912], [13.47, 7.55, 0.502], [11.278, 13.287, 12.446], [5.08, 10.171, 1.521], [2.339, 8.664, 7.377], [1.052, 8.092, 3.95], [0.258, 10.762, 12.213], [0.662, 0.523, 4.342], [5.588, 0.437, 2.709], [9.976, 4.165, 4.007], [4.589, 0.088, 10.209], [12.479, 13.031, 9.142], [12.338, 2.215, 1.367], [7.292, 5.92, 9.279], [5.765, 11.291, 7.875], [13.155, 11.113, 6.151], [2.495, 2.968, 9.182], [3.743, 10.132, 10.457]]}}, "structure_relaxed_by_dft": {"cubic_cell_side_angstrom": 13.616, "positions_angstrom": {"Ga": [[1.666, 12.289, 5.593], [3.059, 9.013, 5.14], [8.085, 4.363, 7.584], [0.032, 11.036, 9.867], [11.587, 9.208, 1.024], [0.671, 2.786, 13.607], [9.168, 0.572, 6.854], [7.443, 5.803, 1.033], [12.166, 13.319, 5.392], [1.729, 4.994, 10.309]], "Ge": [[1.575, 9.306, 1.618], [2.173, 10.645, 8.666], [6.008, 7.706, 7.989], [3.138, 8.11, 11.955], [8.51, 10.937, 13.541], [7.459, 1.227, 12.44], [8.585, 1.213, 1.022], [1.026, 1.96, 6.486], [12.646, 7.521, 10.347], [10.415, 7.705, 2.64], [11.355, 5.368, 2.48], [12.842, 9.784, 4.139], [7.379, 2.114, 3.07], [5.239, 6.293, 6.132], [11.071, 2.076, 11.627], [13.199, 2.018, 10.224], [7.71, 10.755, 6.736], [3.813, 11.502, 13.368], [7.141, 9.021, 0.686], [4.525, 3.292, 7.467], [3.742, 5.015, 0.732], [10.45, 12.616, 10.324], [5.635, 13.172, 12.479], [2.434, 4.449, 4.601], [4.477, 3.084, 12.895], [3.656, 7.893, 0.91], [0.657, 8.432, 11.997], [9.399, 7.264, 8.767], [5.055, 12.94, 5.045], [11.871, 2.61, 4.294], [10.353, 2.757, 0.274], [9.082, 1.095, 10.509], [3.977, 1.221, 1.101], [6.223, 9.599, 9.828], [11.628, 4.493, 9.272], [8.421, 0.27, 4.535], [10.0, 12.741, 0.999], [3.233, 1.796, 11.157], [9.797, 10.184, 10.063]], "Se": [[12.663, 11.085, 2.158], [3.275, 11.232, 4.139], [6.794, 7.222, 12.781], [7.224, 11.62, 4.512], [11.974, 9.398, 8.959], [6.603, 3.427, 11.884], [1.075, 0.927, 12.021], [0.234, 4.638, 12.145], [7.924, 8.401, 6.512], [10.294, 5.359, 7.245], [3.155, 5.37, 6.934], [2.671, 12.793, 7.697], [0.075, 4.133, 5.54], [3.404, 2.188, 5.473], [11.412, 1.551, 6.812], [7.948, 7.745, 2.627], [9.809, 5.152, 0.463], [0.059, 6.016, 8.723], [6.697, 4.432, 5.587], [3.754, 6.186, 10.656], [10.209, 9.427, 12.59], [10.494, 12.982, 3.734], [2.463, 13.019, 1.13], [9.722, 11.807, 7.425], [2.347, 3.058, 1.82], [5.748, 4.507, 2.121], [7.899, 1.943, 8.454], [4.72, 7.571, 4.205], [10.887, 8.66, 4.81], [7.226, 11.501, 11.527], [10.715, 6.265, 10.941], [13.524, 7.653, 0.527], [11.324, 13.356, 12.518], [5.062, 9.926, 1.519], [2.385, 8.66, 7.391], [1.096, 8.16, 3.813], [0.303, 10.773, 12.211], [0.638, 0.492, 4.369], [5.625, 0.28, 2.653], [9.94, 4.046, 4.02], [4.553, 0.027, 10.327], [12.601, 13.128, 9.194], [12.415, 2.26, 1.414], [7.265, 5.918, 9.285], [5.888, 11.337, 8.063], [13.191, 11.115, 6.141], [2.435, 2.924, 9.179], [3.801, 10.106, 10.522]]}}, "run_times": ["melt and quench on a learned NEP in LAMMPS, and an anneal on PET-MAD-S 1.6, 6 runs (97 to 103 atoms): 1,045 to 1,122 s each on 4 vCPUs (AMD EPYC, Intel Xeon).", "r²SCAN+rVV10 relaxation in VASP, 6 runs (97 to 103 atoms): 272 to 1,297 s each on 16 vCPUs (AMD EPYC, Intel Xeon).", "r²SCAN response to a field in VASP, 3 runs (97 to 103 atoms): 1,000 to 2,904 s each on 16 vCPUs (AMD EPYC, Intel Xeon).", "r²SCAN+rVV10 force constants in VASP, 3 runs (97 to 103 atoms): 396 to 624 s each on 16 vCPUs (AMD EPYC).", "r²SCAN+rVV10 elastic constants in VASP, 6 runs (97 to 103 atoms): 692 to 1,267 s each on 16 vCPUs (AMD EPYC, Intel Xeon).", "HSE06 levels in VASP, 4 runs (97 to 103 atoms): 129 to 187 s each on 16 vCPUs (AMD EPYC, Intel Xeon).", "r²SCAN optical spectrum in VASP, 4 runs (97 to 103 atoms): 349 to 533 s each on 16 vCPUs (AMD EPYC, Intel Xeon).", "r²SCAN response to a field in VASP, with no result: 75 s on 16 vCPUs (AMD EPYC)."]}